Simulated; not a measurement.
{"series": "CCHCHC(C)O* → CCHCHCC* + O*, on the clean faces of conductors", "what_changes": "the face", "about": "These values are gathered from the members' own records, and the series may have further members that aren't given here. A pair of members is compared in the methods that have both. The methods disagree on it if two put it in opposite orders, each by more than any stated margin, and it's otherwise too close to tell if one is within that margin. Signs are counted likewise. A percentage is null where the mean size is within the margin. Agreement between methods doesn't show that they're right.", "quantities": [{"quantity": "the reaction's energy, in eV", "methods_and_checks": ["Plane-wave PAW DFT. rev-vdW-DF2 made the structures and vibrations, from starts that learned potentials proposed, and r²SCAN+rVV10, optB88-vdW and RPBE are single points on those structures. optB88-vdW is close kin to rev-vdW-DF2, so their agreement shows little, and RPBE has no dispersion, so it binds large fragments too weakly. A star marks what is adsorbed. Each fragment is alone in its cell on a clean face, where a film that grows is crowded and rough. Energies are electronic, with no zero-point energy unless they say so. Against 9 binding energies of H, O and small molecules on Ru, Rh and Ir, derived from measurements, the mean absolute error was 0.33 eV (29% of the mean size) in rev-vdW-DF2, 0.49 (43%) in r²SCAN+rVV10, 0.33 (29%) in optB88-vdW and 0.29 (25%) in RPBE. In rev-vdW-DF2, all of them were too strong. RPBE's error is mostly that of NH₃ and two alkanes, which it binds too weakly or not at all. In rev-vdW-DF2, 7 differences between them of over 0.2 eV (0.61 on average) were 25% off, and 100% had the right sign. So rev-vdW-DF2 missed our pass mark (0.2 eV and 25%, with differences under 50% off and 85% right in sign). Trends between faces are barely tested. No measured case had a halogen, a precursor or a large ligand, or was on Mo or a compound."], "members": [{"member": "Ir(211)", "rev-vdW-DF2": -0.21, "r²SCAN+rVV10": -0.25, "optB88-vdW": -0.24, "RPBE": -0.44}, {"member": "Rh(211)", "rev-vdW-DF2": 0.11, "r²SCAN+rVV10": 0.14, "optB88-vdW": 0.12, "RPBE": 0.1}], "agreement": {"margin": 0.05, "all methods but RPBE": {"on_each_member's_sign": {"agree": 2, "disagree": 0}, "on_each_pair's_order": {"agree": 1, "disagree": 0}}, "all methods": {"on_each_member's_sign": {"agree": 2, "disagree": 0}, "on_each_pair's_order": {"agree": 1, "disagree": 0}}, "r²SCAN+rVV10 against rev-vdW-DF2": {"on_each_member's_sign": {"agree": 2, "disagree": 0}, "on_each_pair's_order": {"agree": 1, "disagree": 0}, "mean_difference": -0.005, "mean_absolute_difference_as_percent_of_the_mean_size": 21.9, "mean_absolute_difference_in_changes_between_members_as_percent_of_their_mean_size": 21.9}, "optB88-vdW against rev-vdW-DF2": {"on_each_member's_sign": {"agree": 2, "disagree": 0}, "on_each_pair's_order": {"agree": 1, "disagree": 0}, "mean_difference": -0.01, "mean_absolute_difference_as_percent_of_the_mean_size": 12.5, "mean_absolute_difference_in_changes_between_members_as_percent_of_their_mean_size": 12.5}, "RPBE against rev-vdW-DF2": {"on_each_member's_sign": {"agree": 2, "disagree": 0}, "on_each_pair's_order": {"agree": 1, "disagree": 0}, "mean_difference": -0.12, "mean_absolute_difference_as_percent_of_the_mean_size": 75.0, "mean_absolute_difference_in_changes_between_members_as_percent_of_their_mean_size": 68.8}}}, {"quantity": "the barrier, as the rise from the reactants to the highest of them, the top and the products, in eV", "methods_and_checks": ["Plane-wave PAW DFT. rev-vdW-DF2 made the structures and vibrations, from starts that learned potentials proposed, and r²SCAN+rVV10, optB88-vdW and RPBE are single points on those structures. optB88-vdW is close kin to rev-vdW-DF2, so their agreement shows little, and RPBE has no dispersion, so it binds large fragments too weakly. A star marks what is adsorbed. Each fragment is alone in its cell on a clean face, where a film that grows is crowded and rough. Energies are electronic, with no zero-point energy unless they say so. Against 15 barriers of small molecules on Ru, Rh, Ir and NiAl, derived from measurements (three are those of functionals that match molecular beams, one of them RPBE), the mean absolute error was 0.41 eV (46% of the mean size) in rev-vdW-DF2, 0.50 (55%) in r²SCAN+rVV10, 0.35 (39%) in optB88-vdW and 0.16 (18%) in RPBE. On average rev-vdW-DF2 put the 7 from the gas 0.56 eV (77%) too low, the 5 splittings on the surface 0.29 eV (31%) too low and the 3 recombinations 0.28 eV (22%) too high. In rev-vdW-DF2, 29 differences between them of over 0.2 eV (0.87 on average) were 58% off, and 86% had the right sign. So rev-vdW-DF2 missed our pass mark (0.2 eV and 25%, with differences under 50% off and 85% right in sign). RPBE met it. Trends between faces are barely tested. No measured case had a halogen, a precursor or a large ligand, or was on Mo or a silicide."], "members": [{"member": "Ir(211)", "rev-vdW-DF2": 1.53, "r²SCAN+rVV10": 1.69, "optB88-vdW": 1.4, "RPBE": 1.39}, {"member": "Rh(211)", "rev-vdW-DF2": 1.45, "r²SCAN+rVV10": 1.63, "optB88-vdW": 1.41, "RPBE": 1.49}], "agreement": {"margin": 0.05, "all methods but RPBE": {"on_each_member's_sign": {"agree": 2, "disagree": 0}, "on_each_pair's_order": {"agree": 0, "disagree": 0, "too_close_to_tell": 1}}, "all methods": {"on_each_member's_sign": {"agree": 2, "disagree": 0}, "on_each_pair's_order": {"agree": 0, "disagree": 1}}, "r²SCAN+rVV10 against rev-vdW-DF2": {"on_each_member's_sign": {"agree": 2, "disagree": 0}, "on_each_pair's_order": {"agree": 1, "disagree": 0}, "mean_difference": 0.17, "mean_absolute_difference_as_percent_of_the_mean_size": 11.4, "mean_absolute_difference_in_changes_between_members_as_percent_of_their_mean_size": 25.0}, "optB88-vdW against rev-vdW-DF2": {"on_each_member's_sign": {"agree": 2, "disagree": 0}, "on_each_pair's_order": {"agree": 0, "disagree": 0, "too_close_to_tell": 1}, "mean_difference": -0.085, "mean_absolute_difference_as_percent_of_the_mean_size": 5.7, "mean_absolute_difference_in_changes_between_members_as_percent_of_their_mean_size": 112.5}, "RPBE against rev-vdW-DF2": {"on_each_member's_sign": {"agree": 2, "disagree": 0}, "on_each_pair's_order": {"agree": 0, "disagree": 1}, "mean_difference": -0.05, "mean_absolute_difference_as_percent_of_the_mean_size": 6.0, "mean_absolute_difference_in_changes_between_members_as_percent_of_their_mean_size": 225.0}}}]}